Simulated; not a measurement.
{"film": "amorphous silicon oxycarbide with 9% C and no H", "guest": "Hf", "charge": "0", "method": "Plane-wave PAW DFT in our DFT code, at Γ, in fixed periodic cells with one added atom of the guest. Many starts were proposed by a learned potential, and r²SCAN found every structure here, with a cutoff of 330 eV, coarse grids and a held total spin. Energies are single points at those structures, with a free spin and the program's search for lower electronic states, in r²SCAN, r²SCAN+rVV10 and PBEsol at 570 eV, and in HSE06 and DD-PBE0 at 510 eV. (The cutoffs are smooth, and the program's warnings quote their upper ends, 10% higher.) Another method may prefer another site, spin or path than r²SCAN's. DD-PBE0 is PBE0 with 1/ε∞ of exact exchange, here 0.39. A full shell with a wide gap was tested for a magnetic state only in r²SCAN. There is no spin–orbit coupling, and no thermal or zero-point term. A cell's highest filled and lowest empty Kohn–Sham levels are given where they lie at the guest, shifted for its images, which can put them outside the gap.", "cells": "The film is modelled by 5 periodic cells, with no surface, which were chosen from 12 for a low energy and a wide gap. Each was built from chosen groups, with no dangling bond, by Wooten, Winer and Weaire's bond switching on our own rough springs, at a chosen 2.3 g/cm³, so its chemistry is assumed, and a deposited film has more defects. The learned potential PET-MAD-S 1.6 then relaxed each, with or without a brief anneal, and kept whichever of 50 or more local disturbances lowered it, and r²SCAN+rVV10 relaxed it to zero stress. This record uses 3 of them.", "check_against_measurements": "This film and charge haven't been checked. In the method's main check, which it missed, singly charged ions' barriers in SiO₂ and As₂Se₃ were about a quarter too low. Six looser comparisons were from 56% too low to 31% too high, and four disputed or doubtful measurements were missed by factors of 2 to 9.", "known_errors": "Cells' barriers scatter by a median 21% of their mean. A missed chain leaves a barrier too high, and a missed site too low. Searched twice as hard from another seed, 11 barriers under 2.8 eV moved by a mean of 7% (37% at worst). Higher ones are usually too high: 11 moved by a mean of 12% (39% at worst), mostly downwards. The RPA, at r²SCAN's structures, differed from 113 full shells' barriers by a mean of 4%, and VASP's r²SCAN from 14 barriers by 1%. In cells four times as large, 9 barriers at charge +1 moved by a mean of 1.4%, and 3 other saddles weren't found again. Real films have rarer and deeper traps, and other defects, than a few small cells do.", "film_alone": {"atoms_in_a_cell": {"Si": 42, "C": 10, "O": 64}, "density_g_per_cm3": 2.38, "r²SCAN_permittivity_at_Γ_as_a_median_of_three_cells": {"static": 4.67, "optical": 2.57}, "gap_at_Γ_eV": {"r²SCAN": 5.34, "r²SCAN+rVV10": 5.29, "PBEsol": 4.69, "HSE06": 6.15, "DD-PBE0": 8.11}}, "definitions": "A cell's barrier is the highest top on the lowest chain of hops found that takes the guest from its lowest site to a site at least 10 Å away, and counts from the lowest site. The search, in r²SCAN, pulled the guest from the low sites in many directions, ran elastic bands between some of them, converged the saddles that mattered, and relaxed to both sides of each. The other methods were run only at the first site and r²SCAN's one or two highest tops, so they can miss their own highest. It's that atom's own barrier, with no field and no other defect. The charge is the whole cell's, and the barrier has no correction for its images. The film's strain energy is that of its atoms as they stand, with the guest taken away, over the untouched film. Its lasting change compares the last site with the first, each emptied and relaxed. Two of the film's atoms count as bonded up to 0.33 Å over their covalent radii's sum, unless both are Si, Ge, B or P and they share two or more N, O or C neighbours. A bond is listed as broken or made only if their distance also changes by over 0.5 Å, and a metal's contacts with metals, Si or Ge aren't listed.", "this_charge's_mean_energy_over_the_stablest_at_mid-gap_eV": {"r²SCAN": 0.0, "HSE06": 0.0}, "mean_barrier_eV": {"r²SCAN": 6.46, "r²SCAN+rVV10": 6.42, "PBEsol": 5.97, "HSE06": 6.56, "DD-PBE0": 6.95}, "methods_spread_percent_of_r²SCAN's": 15, "methods_agree_on_the_cells'_order": false, "rates": {"about": "log₁₀ of the rate a second of such a move, from each method's mean barrier, with an assumed prefactor of 10¹³ a second, no field, and the film and the charge unchanged. An error of 0.2 eV is 1.5 powers of ten at 400 °C.", "100 °C": {"r²SCAN": -74.2, "r²SCAN+rVV10": -73.7, "PBEsol": -67.6, "HSE06": -75.6, "DD-PBE0": -80.9, "r²SCAN's_slowest_and_fastest_cells": [-77.4, -71.7]}, "400 °C": {"r²SCAN": -35.4, "r²SCAN+rVV10": -35.1, "PBEsol": -31.7, "HSE06": -36.1, "DD-PBE0": -39.0, "r²SCAN's_slowest_and_fastest_cells": [-37.1, -33.9]}}, "by_cell": {"cell 1": {"search": "10 paths that a learned potential proposed, 445 pulls (83 of them drawing together atoms of the film that had lost a bond) and 31 bands met 228 sites and 45 converged saddles, in 18,731 force calls, of which the last 7,482 gained little or nothing.", "barrier_eV": {"r²SCAN": 6.27, "r²SCAN+rVV10": 6.2, "PBEsol": 6.17, "HSE06": 6.4, "DD-PBE0": 6.71}, "r²SCAN": {"lowest_site": {"film's_bonds_changed": {"broken": {"Si–O": 4}, "made": {"Si–O": 1, "Si–Si": 1}}, "neighbours_Å": "O 1.93, O 1.94, O 1.98, O 2.18, O 2.88", "guest's_Bader_charge_e": 2.55, "cell's_moment_μB": 0, "highest_filled_level": {"over_the_film's_valence_edge_eV": 1.69, "share_on_the_guest": 0.13}, "lowest_empty_level": {"over_the_film's_valence_edge_eV": 4.84, "share_on_the_guest": 0.25}, "film's_strain_energy_eV": 13.47, "atoms_within_3.6_Å_of_the_guest_xyz": "O -0.50 -0.87 -1.64; O -0.93 -1.18 1.23; O 1.55 -0.29 1.19; O -0.28 2.10 0.51; Si -2.03 1.64 0.11; O 1.70 1.67 -1.62; Si -1.99 -0.87 -2.25; Si 1.97 -0.71 2.69; Si -1.78 -1.36 2.57; O -0.43 1.84 -2.88"}, "highest_top": {"distance_from_the_lowest_site_Å": 4.7, "film's_bonds_changed_since_then": {"broken": {"Si–O": 3, "Si–Si": 1}, "made": {"Si–O": 4}}, "neighbours_Å": "O 1.89, O 2.02, O 2.62", "guest's_Bader_charge_e": 1.86, "cell's_moment_μB": 0.0, "guest's_Hirshfeld_moment_μB": 0.22, "highest_filled_level": {"over_the_film's_valence_edge_eV": 2.43, "share_on_the_guest": 0.56}, "lowest_empty_level": {"over_the_film's_valence_edge_eV": 3.65, "share_on_the_guest": 0.64}, "film's_strain_energy_eV": 11.06, "atoms_within_3.6_Å_of_the_guest_xyz": "O 1.70 0.76 0.30; O -0.27 -1.98 0.32; O 0.04 1.80 1.90; Si -0.18 -1.55 2.11; Si 1.79 1.75 1.60; O -1.53 -1.81 -1.91; O 1.53 -1.54 2.17; Si -1.13 -2.86 -0.74; O 1.77 -2.31 -1.35"}, "hops": [{"top_eV": 6.27, "neighbours_at_the_top_Å": "O 1.89, O 2.02, O 2.62", "next_site_eV": 1.51, "neighbours_there_Å": "O 1.93, O 1.96, O 1.99, O 2.57, Si 2.80", "guest_moves_Å": 6.3, "film's_largest_move_Å": 2.6, "lesser_sites_passed": 12}, {"top_eV": 3.81, "neighbours_at_the_top_Å": "O 1.98, O 1.98, O 2.04, O 2.44", "next_site_eV": 1.86, "neighbours_there_Å": "O 1.90, O 1.92, O 2.63, Si 2.71, O 2.73, Si 2.79", "guest_moves_Å": 1.2, "film's_largest_move_Å": 2.0, "lesser_sites_passed": 1}, {"top_eV": 4.63, "neighbours_at_the_top_Å": "O 1.92, O 2.20, O 2.45, Si 2.65", "next_site_eV": 2.22, "neighbours_there_Å": "O 1.94, O 1.95, O 2.00, Si 2.67, Si 2.72, O 2.78", "guest_moves_Å": 2.2, "film's_largest_move_Å": 1.5}, {"top_eV": 5.67, "neighbours_at_the_top_Å": "O 1.85, O 1.99, O 2.42, Si 2.53, Si 2.70, O 2.94", "next_site_eV": 2.67, "neighbours_there_Å": "O 1.94, O 1.99, O 2.51, Si 2.56, O 2.59, O 2.73, Si 2.75", "guest_moves_Å": 2.0, "film's_largest_move_Å": 1.7, "lesser_sites_passed": 1}, {"top_eV": 5.23, "neighbours_at_the_top_Å": "O 1.88, O 2.06, O 2.43, Si 2.57", "next_site_eV": 1.77, "neighbours_there_Å": "O 1.94, O 1.99, O 2.00, O 2.22, Si 2.63, O 2.77, O 2.86", "guest_moves_Å": 2.3, "film's_largest_move_Å": 2.1, "lesser_sites_passed": 4}, {"top_eV": 4.31, "neighbours_at_the_top_Å": "O 1.93, O 2.03, O 2.16, O 2.16, O 2.33, O 2.52, O 2.61", "next_site_eV": 3.35, "neighbours_there_Å": "O 1.93, O 1.94, O 2.06, O 2.12, O 2.23, O 2.54, O 2.69", "guest_moves_Å": 0.7, "film's_largest_move_Å": 2.0, "lesser_sites_passed": 1}], "film's_bonds_changed_at_the_end": {"broken": {"Si–O": 5, "Si–Si": 1}, "made": {"Si–O": 5}}, "lasting_change_in_the_film_eV": -5.84}}, "cell 2": {"search": "6 paths that a learned potential proposed, 263 pulls (86 of them drawing together atoms of the film that had lost a bond) and 13 bands met 217 sites and 35 converged saddles, in 14,725 force calls, of which the last 7,598 gained little or nothing.", "barrier_eV": {"r²SCAN+rVV10": 6.71, "PBEsol": 5.92, "HSE06": 6.54, "DD-PBE0": 6.92}, "r²SCAN": {"lowest_site": {"film's_bonds_changed": {"broken": {"Si–C": 2, "Si–O": 6}, "made": {"Si–O": 4, "Si–Si": 1}}, "neighbours_Å": "O 1.89, O 1.96, O 2.15, O 2.31, Si 2.59, O 2.74", "guest's_Bader_charge_e": 2.44, "cell's_moment_μB": 0, "lowest_empty_level": {"over_the_film's_valence_edge_eV": 3.7, "share_on_the_guest": 0.63}, "film's_strain_energy_eV": 11.1, "atoms_within_3.6_Å_of_the_guest_xyz": "O -1.89 -0.15 0.02; O 0.50 1.81 0.56; O 1.33 0.09 -1.68; O -0.10 -2.10 -0.95; Si 1.02 -2.35 0.37; O -0.62 2.02 -1.74; Si 0.55 2.75 -0.77; Si 2.75 1.00 -1.43; Si -3.06 -0.62 -1.04; O 3.31 0.57 0.05; Si -1.09 -2.32 -2.26; O 2.02 2.47 -1.43; Si 1.10 -0.53 -3.29; O 2.40 -2.63 -0.46"}, "highest_top": {"distance_from_the_lowest_site_Å": 8.0, "film's_bonds_changed_since_then": {"broken": {"Si–O": 5}, "made": {"Si–C": 1, "Si–O": 5}}, "neighbours_Å": "O 1.73, O 2.12, O 2.25, O 2.30", "guest's_Bader_charge_e": 2.49, "cell's_moment_μB": 0, "lowest_empty_level": {"over_the_film's_valence_edge_eV": 3.08, "share_on_the_guest": 0.68}, "film's_strain_energy_eV": 16.49, "atoms_within_3.6_Å_of_the_guest_xyz": "O 0.79 0.05 1.54; O 0.71 -1.53 -1.27; O -0.71 1.77 -1.20; O -2.25 0.42 0.24; Si -2.25 1.10 -1.33; Si -0.71 -1.13 -2.56; O 0.39 0.14 -2.91; O -1.67 -2.02 -1.50; O -1.97 0.05 -2.49; Si 0.05 1.69 -2.78; Si 1.88 -2.71 -1.38"}, "hops": [{"top_eV": 2.54, "neighbours_at_the_top_Å": "O 1.89, O 1.95, O 2.72, O 2.88", "next_site_eV": 1.97, "neighbours_there_Å": "O 1.89, O 1.91", "guest_moves_Å": 1.6, "film's_largest_move_Å": 1.2, "lesser_sites_passed": 1}, {"top_eV": 5.63, "top_is": "the highest point of a pull or a band, as no saddle converged", "neighbours_at_the_top_Å": "O 1.81, O 2.22, O 2.77", "next_site_eV": 3.38, "neighbours_there_Å": "O 1.84, O 1.90, O 2.43", "guest_moves_Å": 2.5, "film's_largest_move_Å": 3.8}, {"top_eV": 6.44, "top_is": "the highest point of a pull or a band, as no saddle converged", "neighbours_at_the_top_Å": "O 1.83, O 1.90, O 2.19, O 2.53, O 2.62", "next_site_eV": 0.8, "neighbours_there_Å": "O 1.96, O 1.97, O 2.01, O 2.03, O 2.30, O 2.74", "guest_moves_Å": 2.8, "film's_largest_move_Å": 3.2, "lesser_sites_passed": 2}, {"top_eV": 3.17, "neighbours_at_the_top_Å": "O 1.90, O 1.97, O 1.98, O 2.07, O 2.40, O 2.83", "next_site_eV": 2.07, "neighbours_there_Å": "O 1.89, O 1.89, O 1.93, O 2.32, O 2.51, O 2.55", "guest_moves_Å": 2.5, "film's_largest_move_Å": 3.3, "lesser_sites_passed": 1}, {"top_is": "the highest point of a pull or a band, as no saddle converged", "neighbours_at_the_top_Å": "O 1.73, O 2.12, O 2.25, O 2.30", "next_site_eV": 5.61, "neighbours_there_Å": "O 1.74, O 2.12, O 2.13, O 2.29, O 2.69", "guest_moves_Å": 4.8, "film's_largest_move_Å": 7.0, "lesser_sites_passed": 1}, {"top_eV": 6.15, "top_is": "the highest point of a pull or a band, as no saddle converged", "neighbours_at_the_top_Å": "O 1.74, O 2.10, O 2.25, O 2.42, O 2.59", "next_site_eV": 5.8, "neighbours_there_Å": "O 1.75, O 2.07, O 2.08, O 2.12, O 2.58", "guest_moves_Å": 1.7, "film's_largest_move_Å": 2.1}], "film's_bonds_changed_at_the_end": {"broken": {"Si–O": 5}, "made": {"Si–C": 1, "Si–O": 6}}, "lasting_change_in_the_film_eV": 0.03}}, "cell 3": {"search": "9 paths that a learned potential proposed, 225 pulls (83 of them drawing together atoms of the film that had lost a bond) and 19 bands met 174 sites and 35 converged saddles, in 13,447 force calls, of which the last 7,220 gained little or nothing.", "barrier_eV": {"r²SCAN": 6.43, "r²SCAN+rVV10": 6.35, "PBEsol": 5.81, "HSE06": 6.73, "DD-PBE0": 7.21}, "r²SCAN": {"lowest_site": {"film's_bonds_changed": {"broken": {"Si–O": 3}, "made": {"Si–O": 1}}, "neighbours_Å": "O 1.96, O 1.97, O 2.02, O 2.57, Si 2.75, Si 2.88", "guest's_Bader_charge_e": 2.44, "cell's_moment_μB": 0, "highest_filled_level": {"over_the_film's_valence_edge_eV": 1.88, "share_on_the_guest": 0.16}, "film's_strain_energy_eV": 12.25, "atoms_within_3.6_Å_of_the_guest_xyz": "O 1.71 -0.14 -0.94; O 0.46 -0.29 1.89; O -0.13 1.95 -0.53; O -0.67 0.48 -2.43; Si 0.01 -2.68 -0.65; Si -2.66 -0.19 -1.09; Si -0.28 2.02 -2.11; O -0.95 -3.23 0.62; Si 2.98 -0.73 -1.68; Si 1.24 -0.03 3.28"}, "highest_top": {"distance_from_the_lowest_site_Å": 4.0, "film's_bonds_changed_since_then": {"broken": {"Si–C": 2, "Si–O": 3}, "made": {"Si–O": 3}}, "neighbours_Å": "O 1.84, O 2.19, C 2.24, C 2.32, O 2.35, O 2.35, Si 2.65", "guest's_Bader_charge_e": 2.26, "cell's_moment_μB": 0, "highest_filled_level": {"over_the_film's_valence_edge_eV": 1.17, "share_on_the_guest": 0.03}, "lowest_empty_level": {"over_the_film's_valence_edge_eV": 3.42, "share_on_the_guest": 0.09}, "film's_strain_energy_eV": 14.37, "atoms_within_3.6_Å_of_the_guest_xyz": "O -0.05 1.54 -1.00; O 1.43 0.36 1.62; C 0.53 -1.84 -1.17; C -2.19 -0.62 -0.45; O 2.23 0.18 -0.71; O -0.90 -0.96 1.95; Si -1.56 1.71 1.27; Si -1.19 -1.60 -1.77; Si -0.04 0.37 2.76; Si 2.53 1.12 0.58; Si 2.05 -1.04 -1.79; Si -2.37 -1.36 1.16; O 1.96 2.61 0.40; O -1.36 -0.65 -3.07; Si 0.73 -3.39 -0.16; C -1.39 3.19 0.30; Si 0.59 3.44 0.75"}, "hops": [{"top_eV": 4.5, "neighbours_at_the_top_Å": "O 2.02, O 2.17, O 2.23, Si 2.53, O 2.55, C 2.55, Si 2.70", "next_site_eV": 2.55, "neighbours_there_Å": "O 1.93, O 1.94, O 2.12, C 2.42, O 2.50, O 2.81", "guest_moves_Å": 2.6, "film's_largest_move_Å": 2.9, "lesser_sites_passed": 1}, {"top_eV": 6.43, "neighbours_at_the_top_Å": "O 1.84, O 2.19, C 2.24, C 2.32, O 2.35, O 2.35, Si 2.65", "next_site_eV": 2.69, "neighbours_there_Å": "O 1.86, C 2.20, C 2.25, O 2.36, O 2.66, Si 2.71, O 2.89", "guest_moves_Å": 3.7, "film's_largest_move_Å": 3.3, "lesser_sites_passed": 3}, {"top_eV": 5.0, "neighbours_at_the_top_Å": "O 1.81, C 2.18, C 2.27, O 2.54, Si 2.70, Si 2.83, O 2.98", "next_site_eV": 2.28, "neighbours_there_Å": "O 1.92, C 2.19, C 2.26, O 2.41, Si 2.65, O 2.77", "guest_moves_Å": 0.5, "film's_largest_move_Å": 2.2}, {"top_eV": 4.75, "neighbours_at_the_top_Å": "O 1.92, O 2.01, O 2.21, C 2.23, O 2.24, C 2.37", "next_site_eV": 2.8, "neighbours_there_Å": "O 1.96, O 1.98, O 2.12, O 2.15, C 2.27, C 2.50", "guest_moves_Å": 1.4, "film's_largest_move_Å": 2.0}, {"top_eV": 4.68, "neighbours_at_the_top_Å": "O 1.94, O 1.94, O 1.98, O 2.42, Si 2.86", "next_site_eV": 1.32, "neighbours_there_Å": "O 1.95, O 1.96, O 2.00, O 2.25, O 2.88", "guest_moves_Å": 2.6, "film's_largest_move_Å": 1.4}, {"top_eV": 4.74, "neighbours_at_the_top_Å": "O 1.87, O 2.27, O 2.31, O 2.81", "next_site_eV": 2.89, "neighbours_there_Å": "O 1.91, O 2.01, O 2.11, O 2.25, Si 3.06", "guest_moves_Å": 4.2, "film's_largest_move_Å": 2.9, "lesser_sites_passed": 2}], "film's_bonds_changed_at_the_end": {"broken": {"Si–O": 4}, "made": {"Si–O": 4}}, "lasting_change_in_the_film_eV": -4.26}}}, "doubts": ["Some of these results are doubtful; see the notes after them."], "notes_on_the_results": {"doubts": ["The highest top in cell 2 is the highest point of a pull or a band, as no saddle converged, so it's rough."]}, "run_times": ["further relaxations at one charge, in r²SCAN at the searches' cutoff, in our DFT code, 3 runs (117 atoms): 82 to 103 s each on one H100.", "a stretch of the search for hops, in r²SCAN at the searches' cutoff, in our DFT code, 6 runs (117 atoms): 388 to 2,245 s each on one H100.", "searches for saddles and their ends with a learned potential, and not DFT, 6 runs (117 atoms): 287 to 558 s each on one shared H100.", "saddles from proposed paths, in r²SCAN at the searches' cutoff, in our DFT code, 3 runs (117 atoms): 188 to 461 s each on one H100.", "bands that could complete a lower chain, in r²SCAN at the searches' cutoff, in our DFT code, 2 runs (117 atoms): 41 to 92 s each on one H100.", "single points in r²SCAN, with the search for lower states, in our DFT code, 12 runs (116 to 117 atoms): 99 to 1,063 s each on 8 vCPUs (AMD EPYC 9755).", "single points in r²SCAN, then r²SCAN+rVV10, then PBEsol, with the search for lower states, in our DFT code, 6 runs (117 atoms): 223 to 489 s each on 8 vCPUs (AMD EPYC 9755).", "single points in HSE06, then DD-PBE0, with the search for lower states, in our DFT code, 6 runs (117 atoms): 31 to 59 s each on one H100.", "relaxations of the film with the guest taken out, in r²SCAN at the searches' cutoff, in our DFT code, 3 runs (116 atoms): 339 to 603 s each on 4 vCPUs (AMD EPYC 9755)."]}